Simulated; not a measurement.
{"formula": "Sr2FeF6", "space_group": "P2_1/c", "property": "electric field gradients and quadrupole couplings", "method": {"name": "r²SCAN+U (U = 2.5 eV on Fe)", "program": "dft", "known_error": "In our tests on 74 crystals, none a known magnet or with a U, 83 quadrupole couplings lay typically 10% from the measured ones, but small ones can be far off, and in four salts with nearly degenerate d orbitals Fe's Mössbauer splittings were mostly 1.6 to 3 times too large."}, "notes": ["The gradients are for atoms at rest. Vzz is the tensor's principal value of largest size. A coupling is the size of eQVzz/h, for the isotope's tabulated quadrupole moment Q (Stone, IAEA, INDC(NDS)-0833, 2021). A site's number counts its element's sites in the structure's order.", "The gradients are those of the magnetic state, whose order, uneven filling of the orbitals or slight distortion can give a site a gradient or an asymmetry that the structure's symmetry forbids. Where it makes a site's atoms differ, the largest is given. An NQR line leaves out the hyperfine field of that order, which would split it.", "The remaining notes are on the crystal's structure and ground state.", "In our tests on five chlorides and bromides, the gap in r²SCAN with a U was up to 1.5 eV too narrow. We have tested no fluoride, whose gap may be several eV too narrow.", "r²SCAN+U can choose the wrong magnetic order, or give one to a crystal that really has none."], "caution": "Some of these results are doubtful; see the notes after them.", "values": {"sites": {"Sr": {"Vzz_1e21_V_per_m2": -4.11, "asymmetry": 0.59, "Vzz_axis": "at 38° to its shortest bond (to F)", "isotope": "87Sr", "quadrupole_coupling_size_MHz": 30.3, "highest_NQR_line_MHz": 4.9}, "Fe": {"Vzz_1e21_V_per_m2": 16.9, "asymmetry": 0.18}, "F1": {"Vzz_1e21_V_per_m2": 3.32, "asymmetry": 0.71}, "F2": {"Vzz_1e21_V_per_m2": 3.87, "asymmetry": 0.87}, "F3": {"Vzz_1e21_V_per_m2": 2.74, "asymmetry": 0.9}}}, "structure": {"cell": {"a": 5.436, "b": 6.588, "c": 9.025, "beta": 123.25}, "sites": [["Sr", "4e", 0.2843, 0.1063, 0.7405], ["Fe", "2a", 0, 0, 0], ["F", "4e", 0.1201, 0.0453, 0.2475], ["F", "4e", 0.2008, 0.7077, 0.0641], ["F", "4e", 0.3727, 0.1516, 0.0519]], "relaxed_in": "r²SCAN+U (U = 2.5 eV on Fe)", "starting_structure": "a calculated one from the Alexandria database"}, "ground_state": {"method": "r²SCAN+U", "program": "dft", "energy_above_hull_meV_per_atom": 66, "magnetic_order": "ferromagnetic", "kind_of_order_is_decided_in_this_method": false}, "notes_on_the_results": {"notes": ["Where the asymmetry is near 1, Vzz's sign and axis say little.", "The remaining notes are on the crystal's structure and ground state.", "The magnetic order is undecided, since the lowest states are too close to rank with confidence.", "The electrons with a U may settle in several states, and this is the lowest that a search found in this cell."]}, "run_times": {"this_property": ["r²SCAN+U single point with electric field gradients (18 atoms, 144 k-points, spin-polarised): 34 s on 16 vCPUs (AMD EPYC)."]}}